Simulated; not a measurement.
{"formula": "In2GaF5", "space_group": "C2/c", "property": "point defect", "of": {"defect": "interstitial H"}, "method": {"name": "DD-RSH-CAM supercell at one k-point, with the atoms held where r²SCAN+rVV10 left them after a search in PBEsol, and corrected for its size", "program": "VASP 6.6.1, with our DFT code for the band gap and the permittivities, and pydefect 0.10.1 for the correction", "known_error": "Hydrogen's levels were 0.13 eV from measured ones on average in eight semiconductors."}, "notes": ["Charges from +1 to −1 were calculated, in a supercell of 80 atoms whose images lie 10.8 Å apart. There, at one mean-value k-point, away from Γ, VASP relaxed twelve defect structures with PBEsol, and then, with r²SCAN+rVV10, the best at each charge that the defect held. A relaxation stops, often at its first step in the second functional, once it is predicted to gain under 4 meV more in the first or 8 meV in the second, and that gain is counted. One that runs out of steps may have up to 50 meV left. The size correction (after Kumagai and Oba) uses a static permittivity of 12 to 40 by axis.", "VASP then ran DD-RSH-CAM on four of the defect's structures and on the perfect cell, with the atoms held. Those are the states that were stable in r²SCAN or might become so, and the hybrid hasn't tested any other charge. The valence-band top is the perfect cell's highest level, moved by r²SCAN's step from its k-point to the true top, and the gap of 3.7 eV is DD-RSH-CAM's by our DFT code. DD-RSH-CAM's share of exact exchange falls from 100% at short range to 26% at long range, which is the inverse of the crystal's electronic permittivity, and is half way between at 0.4 Å.", "In our tests on seven alkali halides, DD-RSH-CAM's gap was within 0.45 eV of the measured one in five, and 0.8 and 1.3 eV too wide in the two fluorides. So this gap may be too wide, and levels may lie nearer one edge or both than is given.", "The remaining notes are on the crystal's structure and ground state.", "The gap of a halide in r²SCAN+rVV10 is typically 25 to 35% too narrow, by our tests."], "caution": "Some of these results are doubtful; see the notes after them.", "structure": {"cell": {"a": 17.785, "b": 4.967, "c": 7.229, "beta": 123.61}, "sites": [["In", "8f", 0.1591, 0.5361, 0.5122], ["Ga", "4a", 0, 0, 0], ["F", "4e", 0, 0.8447, 0.25], ["F", "8f", 0.062, 0.3107, 0.1622], ["F", "8f", 0.111, 0.1574, 0.6039]], "relaxed_in": "r²SCAN+rVV10", "starting_structure": "a calculated one from the Alexandria database"}, "values": {"host_band_gap_eV": 3.66, "stable_charges": [1, -1], "transition_levels": [{"charges": "+1/-1", "above_valence_band_eV": 2.15, "below_conduction_band_eV": 1.51}]}, "ground_state": {"method": "r²SCAN+rVV10", "program": "our DFT code", "energy_above_hull_meV_per_atom": 35, "magnetic_order": "none"}, "notes_on_the_results": {"notes": ["As the Fermi level rises through the gap, the defect's charge goes from +1 to −1. (+1/−1) lies 2.15 eV above the valence-band top and 1.51 eV below the conduction-band bottom. It takes more than one electron at once (negative U), and there the charge 0 lies 0.85 eV higher.", "Counting from the valence-band top, the study from r²SCAN+rVV10's energies, in HSE06's gap of 2.9 eV, has (+1/−1) at 1.39 eV. That puts (+1/−1) 1.52 eV below HSE06's conduction-band bottom.", "At a charge of +1, it has 2 F at 1.14 Å. At a charge of −1, it has 1 Ga at 1.55 Å, and one F atom has moved 2.4 Å away from it.", "At a charge of +1, DD-RSH-CAM leaves a force of 1.0 eV/Å, net of any in the perfect cell, on an atom, so that state might gain up to some tenths of an eV by relaxing.", "Only its likeliest places were calculated, so a lower one may have been missed. At a charge of −1 it has pushed one F so far that it may have taken that atom's site, and left that atom as the interstitial. The two may then cost less apart. Only the nearest neighbours are listed, so longer bonds may be left out.", "The remaining notes are on the crystal's structure and ground state.", "The crystal's relaxation moved far from the starting structure."]}, "run_times": {"this_property": ["Our DFT code, r²SCAN DFPT permittivity and Born charges with their ground state (16 atoms, 72 k-points, further k-points of its own for the field's response): 32 s on 16 vCPUs (AMD EPYC).", "Our DFT code, RPA@r²SCAN dielectric matrix at one q-point with its ground state (16 atoms, 4 k-points, 1,109 empty bands, 150 eV screening cutoff): 24 s on 16 vCPUs (AMD EPYC).", "Our DFT code, DD-RSH-CAM single point (16 atoms, 50 k-points): 2.5 min on 16 vCPUs (AMD EPYC).", "Our DFT code, DD-RSH-CAM's screened stand-in single point with band energies (16 atoms, 50 k-points, bands at 4 k-points): 2.3 min on 16 vCPUs (AMD EPYC).", "Our DFT code, r²SCAN single point (16 atoms, 50 k-points): 10 s on 4 vCPUs (AMD EPYC).", "Our DFT code, r²SCAN single point (16 atoms, 160 k-points): 9 s on 16 vCPUs (AMD EPYC).", "Our DFT code, r²SCAN single point with band energies (16 atoms, 50 k-points, bands at 102 k-points): 12 s on 16 vCPUs (AMD EPYC).", "Our DFT code, r²SCAN single point with band energies, 2 runs (16 atoms, 50 k-points): 13 s (bands at 17 k-points) and 16 s (bands at 31 k-points) on 4 vCPUs (AMD EPYC).", "Our DFT code, HSE06 single point with band energies (16 atoms, 50 k-points, bands at 4 k-points): 2.8 min on 16 vCPUs (AMD EPYC).", "Our DFT code, r²SCAN single point with band energies (16 atoms, 72 k-points, bands at 4 k-points): 13 s on 4 vCPUs (AMD EPYC).", "Our DFT code, r²SCAN DFPT Γ-point phonons, permittivity and Born charges with their ground state (16 atoms, 72 k-points, further k-points of its own for the field's response): 65 s on 16 vCPUs (AMD EPYC).", "pydefect, finite-size charge corrections, 23 runs: 2 to 5 s each on 4 vCPUs (AMD EPYC), summing to 72 s.", "Its runs, timed or not, include those on the perfect crystal, and the semilocal search for the defect's structures."]}}